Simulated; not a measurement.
{"formula": "NH4I", "space_group": "P4/nmm", "property": "refractive index and optical absorption", "method": {"name": "r²SCAN+rVV10 by independent particles, moved to HSE06's gap, without excitons, local fields, phonons or spin–orbit coupling", "program": "dft", "known_error": "In our tests on three crystals of molecules or rare-gas atoms the refractive index was 6 to 9% too high, partly because their relaxed cells are denser than the measured ones."}, "notes": ["If p, d or f levels of I form a band edge, spin–orbit coupling mixes them, which can brighten a weak or forbidden transition, though not one that parity forbids.", "The onsets rest on HSE06's gap, which is too narrow in such crystals, and leave out excitons, which lower a real edge and so take back much of that error, or reverse it. In our two tests, that gap lay 0.3 and 0.4 eV above the measured edge of absorption.", "The remaining notes are on the crystal's structure and ground state.", "In a crystal of molecules, the gap in r²SCAN+rVV10 was typically 35 to 45% narrower than by G₀W₀ in our tests.", "With spin–orbit coupling a gap in r²SCAN+rVV10 is usually too narrow, so it needn't be nearer the real one than the gap without."], "caution": "Some of these results are doubtful; see the notes after them.", "values": {"refractive_index_at_long_wavelengths": 1.84, "electronic_permittivity": 3.4, "refractive_index_at_589_nm": 1.89, "refractive_index_at_589_nm_by_polarisation": {"across c": 1.89, "along c": 1.88}, "birefringence_at_long_wavelengths": 0.015, "birefringence_at_589_nm": 0.016, "abbe_number": 28, "onset_of_direct_absorption_at_1_per_μm_eV": 4.9, "onset_above_band_gap_eV": 0.2, "onset_of_direct_absorption_at_10_per_μm_eV": 5.57, "direct_absorption_at_589_nm_per_μm": 0, "efficiency_of_an_ideal_solar_cell_0.5_μm_thick_by_direct_absorption_percent": 0.0}, "measured": ["Measured on NH4I (cubic, Fm-3m): refractive index 1.7269 (single crystal, at 486 nm).", "Measured on NH4I (cubic, Fm-3m): refractive index 1.7031 (at 589 nm, 298 K).", "Measured on NH4I (Fm-3m): refractive index 1.633 (long-wavelength limit, n infinity).", "Measured on NH4I (phase not stated): refractive index 1.7031 (at 589 nm, cubic).", "Measured on NH4I (rock-salt (B1), Fm-3m): refractive index 1.7007 (at 589 nm).", "Measured on NH4I (Fm-3m): refractive index 1.703 (at 589 nm, 293 K).", "Measured on NH4I (Fm-3m): refractive index 1.703 (single crystal, at 589 nm, 298 K)."], "structure": {"origin_choice": 2, "cell": {"a": 6.068, "c": 4.316}, "sites": [["N", "2a", 0.75, 0.25, 0], ["H", "8i", 0.25, 0.6109, 0.1379], ["I", "2c", 0.25, 0.25, 0.4751]], "relaxed_in": "r²SCAN+rVV10", "starting_structure": "a calculated one from the Materials Project"}, "ground_state": {"method": "r²SCAN+rVV10", "program": "dft", "energy_above_hull_meV_per_atom": 0, "magnetic_order": "none"}, "notes_on_the_results": {"notes": ["Every transition is moved up by 0.54 eV, which makes the least direct gap 4.70 eV, as in HSE06. That is also its band gap.", "The transition across r²SCAN+rVV10's least direct gap, at Γ, is forbidden or nearly so: its Kane energy 2|p|²/m is under 0.01 eV. The first transition at that point whose mean Kane energy is 1 eV or more lies 0.18 eV higher.", "The polarisations' onsets lie close together: their spread, from where one reaches 1 per μm to where all do, is 0.01 eV.", "Up to 12 eV, the mean ε₂, smoothed by 0.1 eV, has peaks of 10 at 7.3 eV and 5.9 at 9.3 eV.", "Spin–orbit coupling, which is left out, narrows the least direct gap by 0.14 eV, and may move the onsets by as much."]}, "run_times": {"this_property": ["HSE06 single point with band energies (12 atoms, 45 k-points, bands at 6 k-points): 9 s on 16 vCPUs (AMD EPYC).", "r²SCAN+rVV10 single point with independent-particle optics (12 atoms, 175 k-points, 62 bands, k·p interpolation between the k-points): 25 s on 4 vCPUs (AMD EPYC).", "r²SCAN+rVV10 single point with independent-particle optics (12 atoms, 175 k-points, 1 k-point for the optics, 21 empty bands): 10 s on 4 vCPUs (AMD EPYC).", "Together these used 4.7 vCPU-minutes."]}}